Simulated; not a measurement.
{"formula": "Sr3SbBO3", "space_group": "P6_3/mmc", "property": "point defect", "of": {"defect": "Sb vacancy"}, "method": {"name": "HSE06 supercell at one k-point, with the atoms held where r²SCAN left them after a search in PBEsol, and corrected for its size", "program": "VASP 6.6.1, with our DFT code for the band gap and the permittivities, and pydefect 0.10.1 for the correction", "known_error": "Seven anion vacancies' levels were 0.5 eV from measured ones on average."}, "notes": ["Charges from +3 to −1 were calculated, in a supercell of 64 atoms whose images lie 10.7 Å apart. There, at one mean-value k-point, away from Γ, VASP relaxed eleven defect structures with PBEsol, and then, with r²SCAN, the best at each charge that the defect held. A relaxation stops, often at its first step in the second functional, once it is predicted to gain under 4 meV more in the first or 8 meV in the second, and that gain is counted. One that runs out of steps may have up to 50 meV left. The size correction (after Kumagai and Oba) uses a static permittivity of 10.4 to 11.3 by axis.", "Each charge's spin was chosen at a k-point that splits degenerate levels, and in PBEsol unless another came close there, so a higher one may be the true one.", "The remaining notes are on the crystal's structure and ground state.", "The gap in r²SCAN is typically 20 to 30% too narrow, by our tests.", "With spin–orbit coupling a gap in r²SCAN is usually too narrow, so it needn't be nearer the real one than the gap without."], "caution": "Some of these results are doubtful; see the notes after them.", "values": {"host_band_gap_eV": 2.93, "stable_charges": [2, 1, 0, -1], "transition_levels": [{"charges": "+2/+1", "above_valence_band_eV": 0.84, "below_conduction_band_eV": 2.08}, {"charges": "+1/0", "above_valence_band_eV": 2.54, "below_conduction_band_eV": 0.38}, {"charges": "0/-1", "above_valence_band_eV": 2.89, "below_conduction_band_eV": 0.03}]}, "structure": {"cell": {"a": 5.344, "c": 13.673}, "sites": [["Sr", "2b", 0, 0, 0.25], ["Sr", "4f", "1/3", "2/3", 0.6112], ["Sb", "2a", 0, 0, 0], ["B", "2c", "1/3", "2/3", 0.25], ["O", "6h", 0.4829, 0.9658, 0.25]], "relaxed_in": "r²SCAN", "starting_structure": "a calculated one, made by putting other elements into a structure from the Materials Project or the Crystallography Open Database and relaxing it with the learned potential PET-OMat"}, "ground_state": {"method": "r²SCAN", "program": "our DFT code", "energy_above_hull_meV_per_atom": 0, "magnetic_order": "none"}, "notes_on_the_results": {"notes": ["VASP then ran HSE06 on five of the defect's structures and on the perfect cell, with the atoms held. Those are the states that were stable in r²SCAN or might become so, and the hybrid hasn't tested any other charge. The valence-band top is the perfect cell's highest level, moved by r²SCAN's step from its k-point to the true top, and the gap of 2.9 eV is HSE06's by our DFT code. These values leave out spin–orbit coupling, which narrows the ground state's gap by 0.15 eV.", "As the Fermi level rises through the gap, the defect's charge goes from +2 to +1, then 0, then −1. (+2/+1) lies 0.84 eV above the valence-band top and 2.08 eV below the conduction-band bottom. (+1/0) lies 2.54 eV above the valence-band top and 0.38 eV below the conduction-band bottom. (0/−1) lies 2.89 eV above the valence-band top and 0.03 eV below the conduction-band bottom.", "Counting from the valence-band top, the study from r²SCAN's energies, in the same gap, has (+2/+1) at 0.83 eV; (+1/0) at 2.41 eV; (0/−1) at 2.77 eV.", "At a charge of +2, with one unpaired electron, its 8 nearest Sr (at first 3.43 Å away) move about 0.15 Å outwards. At a charge of +1, its 8 nearest Sr (at first 3.43 Å away) move about 0.05 Å outwards. At a charge of 0, with one unpaired electron and 65% of the atoms' spin on seven Sr, its 8 nearest Sr (at first 3.43 Å away) move by under 0.05 Å on average. At a charge of −1, with two unpaired electrons and 68% of the atoms' spin on eight Sr, its 8 nearest Sr (at first 3.43 Å away) move about 0.05 Å inwards.", "The level (0/−1) lies so near the conduction-band bottom that the charge −1 may not be stable. HSE06 often makes so wide a gap too narrow, by a few tenths of an eV or, in the widest, by over 2 eV, so levels may lie further from one edge or both than is given, and one just inside the true gap may be missed."]}, "run_times": {"this_property": ["Our DFT code, r²SCAN single point (16 atoms, 50 k-points): 6 s on 4 vCPUs (AMD EPYC 9R45).", "Our DFT code, HSE06 single point with band energies (16 atoms, 50 k-points, bands at 3 k-points): 56 s on 16 vCPUs (AMD EPYC).", "Our DFT code, r²SCAN single point with band energies (16 atoms, 108 k-points, bands at 4 k-points): 11 s on 4 vCPUs (Intel Xeon Platinum 8375C).", "Our DFT code, r²SCAN DFPT Γ-point phonons, permittivity and Born charges with their ground state (16 atoms, 50 k-points, further k-points of its own for the field's response): 5.2 min on 4 vCPUs (Intel Xeon Platinum 8175M).", "pydefect, finite-size charge corrections, 19 runs: 2 to 3 s each on 4 vCPUs, summing to 44 s.", "Its runs, timed or not, include those on the perfect crystal, and the semilocal search for the defect's structures."]}}